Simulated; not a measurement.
{"formula": "Sr3Ag2Sn4", "space_group": "C2/m", "property": "Mössbauer parameters", "of": {"nucleus": "119Sn"}, "method": {"name": "r²SCAN", "program": "dft", "known_error": "In our tests its isomer shifts missed 27 measured ones by 0.12 mm/s on average, and its splittings were typically a quarter off, and too large for tin(II)."}, "notes": ["The parameters are for atoms at rest. Velocities are for the γ ray of 23.87 keV. The splitting has the sign of eQVzz, for the excited level's tabulated quadrupole moment Q of −132 mb (Stone, IAEA, INDC(NDS)-0833, 2021). A site's number counts its element's sites in the structure's order.", "The isomer shift is against CaSnO₃ or SnO₂, from the density at the nucleus by a straight line that is fitted to the measured shifts of 27 sites. How well it ranks similar crystals hasn't been tested.", "Spin–orbit coupling is left out, which can move the gradients at and beside Sn. In our tests it moved some heavy elements' by next to nothing, and Bi's in Bi₂Se₃ by over half."], "values": {"sites": {"Sn1": {"isomer_shift_mm_per_s": 1.88, "quadrupole_splitting_mm_per_s": -0.64, "Vzz_1e21_V_per_m2": 7.07, "asymmetry": 0.76, "Vzz_axis": "towards a neighbouring Sn"}, "Sn2": {"isomer_shift_mm_per_s": 2.0, "quadrupole_splitting_mm_per_s": -1.06, "Vzz_1e21_V_per_m2": 12.2, "asymmetry": 0.56, "Vzz_axis": "along b"}}, "mean_isomer_shift_mm_per_s": 1.94}, "structure": {"cell": {"a": 12.468, "b": 4.741, "c": 9.479, "beta": 102.03}, "sites": [["Sr", "2a", 0, 0, 0], ["Sr", "4i", 0.3354, 0, 0.3359], ["Ag", "4i", 0.3912, 0, 0.716], ["Sn", "4i", 0.0574, 0, 0.3871], ["Sn", "4i", 0.2861, 0, 0.9382]], "relaxed_in": "r²SCAN", "starting_structure": "a calculated one from the Alexandria database"}, "ground_state": {"method": "r²SCAN", "program": "dft", "energy_above_hull_meV_per_atom": 25, "magnetic_order": "none"}, "notes_on_the_results": {"notes": ["By Löwdin's projections, Sn1's valence shell holds 1.38 s and 3.18 p electrons, of which the p orbital along the axis of Vzz holds 0.92 electrons, and the two across it 1.13 each on average; Sn2's valence shell holds 1.37 s and 2.99 p electrons, of which the p orbital along the axis of Vzz holds 0.83 electrons, and the two across it 1.08 each on average. These counts move charge from anions to cations, so they compare only between sites with like neighbours, and to about 0.03 electron. In our tests such counts followed large changes of a gradient, but not always those of about 10%. In a few test crystals an s electron was worth about +3.6 mm/s of shift, and a p electron −0.4."]}, "run_times": {"this_property": ["r²SCAN single point with electric field gradients, 2 runs (9 atoms): 13 s (750 k-points) and 37 s (1,600 k-points) on 16 vCPUs (AMD EPYC).", "r²SCAN single point (9 atoms, 384 k-points): 24 s on 16 vCPUs (Intel Xeon).", "Together these used 20 vCPU-minutes."]}}